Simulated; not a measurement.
{"property": "core-level binding energies and their shifts (XPS)", "surface": "bare Cu(111)", "species": "MeNHNH2 (methylhydrazine), adsorbed whole. 2 of its N are each bonded to 1 Cu of the surface.", "structure_from": "r²SCAN+rVV10 in our DFT code relaxed it, after a search with a learned potential. It's the lowest structure found in which the adsorbate stays whole, and its reactions, which may lead lower, weren't searched for. In that functional it lies at -1.13 eV from the clean slab and the free adsorbate.", "series": ["Core levels after adsorption of the hydrazines on bare Cu(111), changing the alkyl groups", "Core levels after adsorption of MeNHNH2 on the metals, nitrides and oxides that meet in selective deposition, changing the surface"], "slab": "The slab was cut from the bulk crystal, with 4 atomic layers. The lowest 2 are held at the bulk's places. Here its cell has 64 Cu, C, 2 N and 6 H in all, on 0.88 nm², which makes 1.14 of the added species per nm².", "definition": "A binding energy is the energy that takes one electron out of that atom's core shell, with the other electrons relaxed and the nuclei held, as in the main line of an X-ray photoelectron spectrum (XPS). It counts from the Fermi level. For a shift from a gas, the clean face's work function is added. A shift is this line less the other, so that a positive one is a higher binding energy. Its initial-state part is the change in the depth of the shell's Kohn–Sham level without a hole, and its final-state part is the rest, which is negative where the hole is better screened. Satellites, multiplets and vibrations are left out.", "method": "Plane-wave PAW DFT in VASP 6.6.1, in r²SCAN, RPBE and PBEsol, all on that one structure, with a cutoff of 450 eV, real-space projectors, Gaussian smearing of 0.15 eV, a shifted 4×4 mesh, and the Coulomb kernel cut off across the vacuum. The PAW files are Cu, C, N_GW and H. Each energy is the difference of two self-consistent total energies, with and without the hole (ΔSCF). The hole is spherical and has no spin, and the rest of the core is frozen. The runs have no spin. The electron goes to the Fermi level. Our own classical correction, for a charge and its mirror image with the calculated dipole, takes out the repulsion of the hole's periodic images. Charges are Bader's, from critic2, and count the hole's own. They're only a rough guide to a shift, since a hole makes its atom's basin swell, and the border between two atoms of one element moves easily. So a species' gain of Bader electrons overstates what the hole draws from the slab, most of all where its atom is bonded to the surface. A bond here is a distance within about 0.4 Å of the sum of two covalent radii.", "scale": "The calculation gives only differences, so each functional is made to match one measured line of each element, which no shift depends on: N 1s at 405.52 eV in NH3 gas (as given by Jana and Herbert, 2023); C 1s at 290.84 eV in CH4 gas (as given by Wang and Chong, 2025); Cu 2p3/2 at 932.7 eV from the Fermi level in copper (as given by the X-Ray Data Booklet).", "known_errors": "Our lab check was on faces of metals, clean and with atoms or small molecules. r²SCAN missed 19 measured shifts of the substrate's own top atoms by 0.07 eV on average, or 20% of their mean size (RPBE by 0.06 eV and PBEsol by 0.06 eV), and by 0.1 at most, and had the right sign in 15 of the 15 of 0.2 eV or more. It missed 34 binding energies by 0.20 eV on average, or 0.05% (RPBE by 0.26 eV and PBEsol by 0.27 eV), and by 0.7 at most. In a change of those from one species or surface to another it missed by 0.29 eV, or 23% of the changes' mean size. That met our own marks. It had no case like this one, with such a species on this sort of substrate, so these values' errors may be larger. On the molecules by which we chose the PAW files, r²SCAN's shifts differed on average from those of all-electron PySCF, whose whole core relaxes, by 0.04 eV for N (1%; 8 molecules; 0.02 eV in the final-state part alone), 0.05 eV for C (1%; 10 molecules; 0.03 eV in the final-state part alone) and 0.09 eV for Cu (16%; 3 molecules; 0.10 eV in the final-state part alone). In tests on Al, Cu or Ru, a line moved by 0.02 eV on average and 0.07 at most with the holes twice as far apart, at the same coverage (6 holes, in PBEsol); by 0.01 eV on average and 0.02 at most with a finer k-mesh (6 holes, in PBEsol); by 0.04 eV on average and 0.14 at most with a cutoff of 600 eV and exact projectors (6 holes, in r²SCAN). At the top of a tall species the holes' distance moved one by 0.11 eV. No thicker slab of a metal was tested. No shift of a surface species from a free molecule was checked against measurements, and such a one also has the error of the face's vacuum level. The lines are for this coverage, and include the field of the species in the other cells. In three PBEsol tests outside metals, a quarter of the coverage moved a line by 0.14 to 0.37 eV, or 14 to 27% of the species' change to the vacuum level. A line also depends on its structure: bonds 0.02 Å shorter moved one molecule's Hf 4f by 0.22 eV.", "substrate": {"about": "Its own lines are of a hole in a supercell of 64 atoms of the bulk crystal, at the slab's calculated lattice. The scales' crystals have lattices of their own, so even a pure metal's line can differ a little from the one that sets its scale.", "binding_energy_eV": {"Cu 2p3/2": {"r²SCAN": 932.8, "RPBE": 932.81, "PBEsol": 932.81}}, "clean_face's_work_function_eV": {"r²SCAN": 4.85, "RPBE": 4.61, "PBEsol": 4.92}, "work_function_with_the_species_in_r²SCAN_eV": 3.25}, "lines": [{"line": "N 1s", "atom": "N1", "which_is": "N in MeNHNH2, bonded to H, N and C, and to Cu of the surface", "atoms_like_it_with_itself": 1, "bond_lengths_ang": {"H": [1.02], "N": [1.45], "C": [1.46], "surface Cu": [2.13]}, "height_over_the_clean_face's_outermost_heavy_atom_ang": 2.1, "binding_energy_eV": {"r²SCAN": 400.92, "RPBE": 400.91, "PBEsol": 400.94}, "shifts": [{"from": "free MeNHNH2's N bonded to H, N and C", "eV": {"r²SCAN": 0.07, "RPBE": -0.15, "PBEsol": 0.06}, "initial-state_part_in_r²SCAN_eV": 3.17, "final-state_part_in_r²SCAN_eV": -3.1}], "in_r²SCAN": {"bader_charge_without_and_with_the_hole_e": [-0.8, -0.93], "species'_gain_of_bader_electrons_with_the_hole": 0.53, "correction_for_the_hole's_images_already_included_eV": -0.03}}, {"line": "C 1s", "atom": "C2", "which_is": "C in MeNHNH2, bonded to 3 H and N", "atoms_like_it_with_itself": 1, "bond_lengths_ang": {"H": [1.09, 1.09, 1.1], "N": [1.46]}, "height_over_the_clean_face's_outermost_heavy_atom_ang": 3.2, "doubt": "With a hole in every cell the work function is under 2 eV, so the species probably draws too many electrons. In one such test, putting the holes twice as far apart cut those by 30%, and the line by 0.11 eV.", "binding_energy_eV": {"r²SCAN": 286.58, "RPBE": 286.53, "PBEsol": 286.45}, "shifts": [{"from": "free MeNHNH2's C bonded to 3 H and N", "eV": {"r²SCAN": -0.15, "RPBE": -0.39, "PBEsol": -0.22}, "initial-state_part_in_r²SCAN_eV": 2.06, "final-state_part_in_r²SCAN_eV": -2.21}], "in_r²SCAN": {"bader_charge_without_and_with_the_hole_e": [0.31, -0.82], "species'_gain_of_bader_electrons_with_the_hole": 0.49, "correction_for_the_hole's_images_already_included_eV": -0.07}}, {"line": "N 1s", "atom": "N3", "which_is": "N in MeNHNH2, bonded to 2 H and N, and to Cu of the surface", "atoms_like_it_with_itself": 1, "bond_lengths_ang": {"H": [1.02, 1.02], "N": [1.45], "surface Cu": [2.14]}, "height_over_the_clean_face's_outermost_heavy_atom_ang": 2.1, "binding_energy_eV": {"r²SCAN": 400.89, "RPBE": 400.85, "PBEsol": 400.84}, "shifts": [{"from": "free MeNHNH2's N bonded to 2 H and N", "eV": {"r²SCAN": 0.05, "RPBE": -0.19, "PBEsol": 0.04}, "initial-state_part_in_r²SCAN_eV": 3.19, "final-state_part_in_r²SCAN_eV": -3.14}], "in_r²SCAN": {"bader_charge_without_and_with_the_hole_e": [-0.81, -0.98], "species'_gain_of_bader_electrons_with_the_hole": 0.54, "correction_for_the_hole's_images_already_included_eV": -0.02}}, {"line": "Cu 2p3/2", "atom": "Cu4", "which_is": "surface Cu bonded to 9 Cu, and to N of the species", "atoms_like_it_with_itself": 2, "bond_lengths_ang": {"Cu": "2.50 to 2.61", "species N": [2.14]}, "height_over_the_clean_face's_outermost_heavy_atom_ang": 0.1, "binding_energy_eV": {"r²SCAN": 932.55, "RPBE": 932.55, "PBEsol": 932.56}, "shifts": [{"from": "the substrate's own line", "eV": {"r²SCAN": -0.26, "RPBE": -0.26, "PBEsol": -0.25}, "initial-state_part_in_r²SCAN_eV": -0.25, "final-state_part_in_r²SCAN_eV": -0.01}], "in_r²SCAN": {"bader_charge_without_and_with_the_hole_e": [0.14, 0.64], "correction_for_the_hole's_images_already_included_eV": 0.0}}], "agreement_of_the_functionals": {"shifts_whose_sign_they_agree_on": 2, "shifts_whose_sign_they_disagree_on": 0, "other_shifts_within_0.1_eV_of_zero_in_one_or_more": 2, "their_mean_span": "0.18 eV, or 135% of the shifts' mean size"}, "clean_face's_top_atoms'_binding_energies_in_r²SCAN_eV": ["Cu bonded to 9 Cu, 0.0 Å deep: 932.48", "Cu bonded to 12 Cu, 2.0 Å deep: 932.77"], "structure": {"about": "In Å, with z along the outward normal. The atoms with lines are numbered, and the rest of the species and the slab's nearest atoms follow.", "cell_ang": [[10.07, 0.0, 0.0], [-5.035, 8.721, 0.0], [0.0, 0.0, 21.0]], "atoms": ["N1 0.00 0.00 0.00", "C2 -0.10 0.96 1.10", "N3 -1.04 -1.01 0.01", "Cu4 -1.16 -1.66 -2.03", "H -1.01 1.56 0.96", "H -0.12 0.47 2.08", "H 0.76 1.63 1.03", "H 0.88 -0.51 0.05", "H -0.94 -1.63 0.81", "H -1.93 -0.51 0.10", "Cu 0.11 0.60 -2.05", "Cu -2.43 -3.81 -2.14", "Cu 0.12 -3.82 -2.14", "Cu -1.15 -3.06 -4.14", "Cu -3.70 -1.62 -2.15", "Cu 0.10 -0.89 -4.12", "Cu -2.39 -0.91 -4.15", "Cu 1.42 -1.66 -2.20", "Cu -2.46 0.60 -2.20", "Cu 2.64 0.56 -2.16", "Cu -1.17 2.76 -2.14", "Cu -3.67 -5.96 -2.14", "Cu -3.67 -3.08 -4.17"]}, "run_times": ["the ground state of a slab in VASP, in PBEsol and then RPBE and then r²SCAN (73 atoms): 1,302 s on 16 vCPUs (AMD EPYC).", "a core hole of a slab in VASP, in PBEsol and then RPBE and then r²SCAN, 4 runs (73 atoms): 1,231 to 1,874 s each on 16 vCPUs (AMD EPYC, Intel Xeon)."]}